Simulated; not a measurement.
{"formula": "BiVO4", "space_group": "I4_1/amd", "property": "relaxed structure and ground state", "method": {"name": "r²SCAN", "program": "VASP 6.6.1", "in_general": "The crystal is relaxed with density functional theory in VASP, a plane-wave PAW code, using r²SCAN, a meta-GGA functional, with spin. DFT starts from a learned potential's guess (PET-MAD or PET-OMat) where that lies near the starting structure, and from the starting structure too where the guess goes far. A few collinear magnetic orders are tried wherever a moment survives, and the relaxation keeps the starting symmetry unless such an order lowers it. All this is at 0 K, for perfectly ordered crystals, without zero-point energy, spin–orbit coupling, a Hubbard U or long-range dispersion forces. VASP gives the energies, forces and stresses, and our own optimiser moves the atoms and the cell, with the stress corrected for the finite cutoff.", "caveats": ["Spin–orbit coupling, which is left out, may narrow this gap. In our tests on 266 insulators with bismuth, pooled over methods from PBE and r²SCAN to hybrids and G₀W₀, it took 0.45 eV off the gap in the median, and up to 1.7."]}, "structure": {"origin_choice": 2, "cell": {"a": 7.308, "c": 6.44}, "sites": [["Bi", "4a", 0, 0.75, 0.125], ["V", "4b", 0, 0.25, 0.375], ["O", "16h", 0, 0.069, 0.2058]], "relaxed_in": "r²SCAN", "starting_structure": "a measured one from the Crystallography Open Database", "before_relaxation": {"space_group": "I4_1/amd", "origin_choice": 2, "cell": {"a": 7.303, "c": 6.584}, "sites": [["Bi", "4a", 0, 0.75, 0.125], ["V", "4b", 0, 0.25, 0.375], ["O", "16h", 0, 0.072, 0.208]]}}, "values": {"volume_Å3_per_atom": 14.33, "density_g_per_cm3": 6.26, "formation_energy_eV_per_atom": -2.124, "cohesive_energy_eV_per_atom": 5.15, "band_gap_eV": 2.88, "least_direct_gap_eV": 2.88, "magnetic_order": "none"}, "measured": ["Measured at an unlisted temperature: a = 7.303 Å and c = 6.584 Å (Neues Jahrbuch für Mineralogie, Monatshefte, page 151, 1981; COD 9011741). The relaxed volume is 2.0% smaller. In the measured cell, the relaxed fractional coordinates put every atom within 0.03 Å of its measured place."], "notes_on_the_results": {"notes": ["Relaxed BiVO₄: space group I4_1/amd, 12 atoms in the primitive cell, 14.33 Å³ per atom, 6.26 g/cm³", "Neighbours: Bi has 8 O (4 at 2.39 and 4 at 2.51 Å) [distorted BiO₈ triangular dodecahedron]. V has 4 O at 1.71 Å [VO₄ tetrahedron, angles 101 to 114°]. O has 1 V at 1.71 Å and 2 Bi at 2.39 and 2.51 Å. The shortest Bi–V distance is 3.22 Å, Bi–Bi 3.99 Å and V–V 3.99 Å.", "Formation energy: −2.124 eV per atom, from rhombohedral Bi (space group R-3m), bcc V (space group Im-3m) and O₂ molecules.", "Magnetism: no moments survive from a start with parallel spins.", "Band gap (r²SCAN): 2.88 eV, direct, at a point near k = (0.02, 0, 0.66). Spin–orbit coupling, which is left out, may narrow this gap. In our tests on 266 insulators with bismuth, pooled over methods from PBE and r²SCAN to hybrids and G₀W₀, it took 0.45 eV off the gap in the median, and up to 1.7. Here k is in the reciprocal axes of the conventional cell."]}, "run_times": {"this_calculation": ["VASP, r²SCAN single point, 2 runs (12 atoms): 3.3 min (3×3×3 k-mesh, spin-polarised, light settings) and 4.0 min (5×5×5 k-mesh) on 4 vCPUs (AMD EPYC).", "The learned potential PET-OMat, finite-difference Hessian to precondition DFT's relaxation (12 atoms): 8 s on 4 vCPUs (Intel Xeon).", "VASP, r²SCAN relaxation (12 atoms, 3×3×3 k-mesh, 2 steps): 3.7 min on 4 vCPUs (AMD EPYC).", "VASP, r²SCAN single point with band energies (12 atoms, 4×4×4 k-mesh, bands at 197 k-points): 32 min on 4 vCPUs (AMD EPYC).", "Together these used 2.9 vCPU-hours."]}}